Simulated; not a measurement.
{"formula": "Mg2ZrNbN4", "space_group": "P2/m", "property": "optical response and colour of a metal", "method": {"name": "r²SCAN", "program": "dft", "known_error": "In our tests on 21 metals, its reflectance near 633 nm missed the measured one by 4 percentage points in the median, but by 19 to 28 in copper, TiN and AuAl₂, and in an earlier test by 38 in VN."}, "notes": ["The spectrum is that of independent particles, without local fields or spin–orbit coupling. The free electrons' damping isn't calculated, but taken as 0.1 eV. The transitions between bands are smeared by 0.1 eV, and their lifetimes, which would smooth peaks and dips, are left out.", "A reflectance is a flat surface's at normal incidence, and the colour is that of its mirror reflection in daylight. They and ε are means over polarisations. The film is free-standing and has that mean ε, and the sunlight is AM1.5G. The sphere is far smaller than the wavelength, and a value for a range is a mean over photon energy. The dip is the lowest clear local minimum from 390 to 750 nm, and its place is only rough.", "The lowest plasmon is taken as the first energy at which ε₁ rises through zero with an ε₂ under 2, or under 5 if that zero is sharp. The strongest peak of energy loss can lie far higher."], "structure": {"cell": {"a": 5.44, "b": 3.128, "c": 5.437, "beta": 109.28}, "sites": [["Mg", "1a", 0, 0, 0], ["Mg", "1e", 0.5, 0.5, 0], ["Zr", "1f", 0, 0.5, 0.5], ["Nb", "1g", 0.5, 0, 0.5], ["N", "2m", 0.2554, 0, 0.7411], ["N", "2n", 0.2572, 0.5, 0.2577]], "relaxed_in": "r²SCAN", "starting_structure": "a calculated one from the Alexandria database"}, "values": {"unscreened_plasma_energy_of_free_electrons_eV": 3.98, "least_unscreened_plasma_energy_over_polarisations_eV": 2.94, "polarisation_of_plasmon_and_onset": "in the direction in which the crystal conducts best", "lowest_plasmon_eV": 1.65, "interband_onset_eV": null, "width_of_clear_window_above_plasmon_eV": 0.93, "reflectance_percent": {"450 nm": 33, "550 nm": 20, "633 nm": 13, "650 nm": 12}, "permittivity_at_633_nm": {"ε1": 4.6, "ε2": 0.38}, "dip_in_reflectance": {"wavelength_nm": 720, "reflectance_percent": 8}, "interband_ε2": {"0.5 eV": 1.8, "0.75 eV": 0.5, "1 eV": 1.1, "1.25 eV": 1.9, "1.5 eV": 0.48, "2 eV": 0.18, "3 eV": 9.3, "5 eV": 3.4}, "colour_CIELAB": {"L*": 51, "a*": -1, "b*": -20, "C*": 20}, "sunlight_absorbed_by_an_opaque_piece_percent": 63, "daylight_through_a_10_nm_film_percent": 87, "width_of_hyperbolic_range_eV": 0.31, "absorption_of_a_small_sphere_in_water_um2_per_um3": {"400 to 700 nm": 3.2, "700 to 1350 nm": 19}, "mean_interband_ε2_from_800_to_2500_nm": 1.1}, "ground_state": {"method": "r²SCAN", "program": "dft", "energy_above_hull_meV_per_atom": 69, "magnetic_order": "none"}, "notes_on_the_results": {"notes": ["The free electrons' plasma energy is 3.98 eV (4.8 along b, 4.0 along a and 2.9 perpendicular to the ab plane). The plasmon is given for light polarised in the direction in which the crystal conducts best. With the transitions between bands, the lowest plasmon lies at 1.65 eV, where that polarisation's ε₁ rises through zero and ε₂, with the free electrons' part, is 0.61.", "Up to 8 eV, the mean ε₂ of the transitions between bands has local peaks of 2.9 at 1.2 eV and 11 at 3.2 eV. For light polarised in the direction in which the crystal conducts best, the ε₂ of the transitions between bands is already over 1 at 0.3 eV, the lowest energy that is looked at, so no onset is given. But it falls under 1 higher up. Counting only energies below 5 eV, it stays there longest from 0.68 eV, and that stretch ends at 2.58 eV. It stays under 1 from the plasmon up to 2.58 eV, which is a clear window of 0.93 eV.", "At 633 nm, depending on the polarisation, the reflectance runs from 8 to 16%, a contrast of 8 points.", "Between 0.5 and 5 eV, a small sphere of it in water absorbs with its most prominent peak at 1.41 eV, where its cross-section for each volume is 62 μm² per μm³ and ε is −3.6 + 1.0i for the polarisation that absorbs most. The sphere's plasmon needs ε₁ near −3.5 and a small ε₂.", "From 1.29 eV to 1.60 eV the crystal is hyperbolic: ε₁ is negative for one polarisation and positive for another, and in both larger in size than ε₂. The loss matters least at 1.44 eV, where ε is −3.1 + 0.97i along b and 2.5 + 0.78i nearly perpendicular to the ab plane. Its lower end is set by the positive ε₁, and just beyond it ε is 1.4 + 1.4i nearly perpendicular to the ab plane. Its upper end is set by the negative ε₁, and just beyond it ε is −0.55 + 0.66i along b."]}, "run_times": {"this_property": ["r²SCAN single point with independent-particle optics (8 atoms, 686 k-points, 74 bands, k·p interpolation between the k-points): 74 s on 4 vCPUs (Intel Xeon)."]}}